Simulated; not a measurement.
{"material": "amorphous As₄₃Ga₂₁S₂₇Se₉", "family": "infrared chalcogenide glasses", "design": {"base": "As", "second": "S", "second_percent": 27, "third": "Ga", "third_percent": 21, "fourth": "Se", "fourth_percent": 9}, "nominal_atomic_percent": {"As": 43.0, "Ga": 21.0, "S": 27.0, "Se": 9.0}, "method": "A learned potential (a NEP) cooled 6 melts of about 100 atoms (starting temperature 1200 K) at 0.7 K/ps, under 0.3 GPa, and another, PET-MAD, annealed them. r²SCAN+rVV10 then relaxed each glass's atoms and volume at 0 K. The melts were cooled under a load, which was chosen to bring six trial glasses near their measured densities. So fast a quench leaves more disorder than a real glass has, and the composition may really crystallise or unmix. The cells were relaxed in r²SCAN+rVV10 at one k-point, without spin, first by VASP and then more tightly by our DFT code, which moved a cell's atoms by up to 0.10 Å. The density, the neighbours, the spectrum and HSE06's levels are our DFT code's, of the cells as it left them. The moduli, the formation energy and any dielectric constant are VASP's, of the cells as VASP had left them. A cell counts as relaxed if no force is over 0.15 eV/Å. A learned potential proposes how the ions follow a strain or a field, and directions in which it slides are pinned. That can leave one cell's modulus a fifth too high. The moduli are Voigt's averages, an upper bound. Neighbours are counted within 0.4 Å of the sum of their covalent radii but not across four-membered rings, and their means are over the atoms. The mean bond length averages each kind of bond's median. The formation energy is from the elements' crystals and molecules, whose runs had their own cutoff and k-meshes, with no correction. The electrons' responses are plain r²SCAN's. The spectrum is our DFT code's, of independent electrons on a 2×2×2 mesh, with the empty bands raised by HSE06's shift. Tauc's line is fitted where α is 100,000 to 400,000 per cm. The index is at 1550 nm, from that spectrum alone. The index leaves out the defects' absorption, below the Tauc gap or under 0.25 eV in r²SCAN. From that cut up to the foot of the range of Tauc's fit, or to 0.2 eV above the cut if that is higher, ε₂ is capped by a curve of Tauc's form, (1 − cut/E)², which is scaled to meet the spectrum there, so that ε₂ falls to zero with no step. That shape is a choice. The index's standard error holds the cut and the cap still. A nearly gapless cell's index can be a fifth from the others'. The gap between a cell's HSE06 levels is left out where its gap at Γ in r²SCAN+rVV10 is under 0.25 eV, as such a cell may have a lower state with spin. In plain r²SCAN the mean gap of the cells whose HSE06 gaps are given is 0.65 eV at Γ, but 0.51 eV on the spectrum's mesh, so a gap at Γ can overstate a cell's band gap.", "check_against_measurements": {"summary": "Against measurements on chalcogenide films and glasses, this method's mean error, and its root-mean-square error in a change, were: density 3% low and 4% (32 cases, and 1 with no value); Young's modulus 14% low and 20% (32 cases); index 7% high and 11% (18 cases); dielectric constant κ 4% high and 24% (8 cases, and 2 with no value); Tauc gap 22% low and 29% (27 cases). Over amorphous materials of all sorts, they were 1% high and 2% for 50 bond lengths, and 1% high and 13% for 53 coordination numbers. Between like materials the Tauc gap did no better than predicting no change. There were too few cases to judge dielectric constant κ. No formation energy or thermal conductivity was compared. The check didn't have the cap on the spectrum, or our DFT code's relaxation, spectra and levels, so the errors with those are untested.", "properties": {"density": {"bar": "met", "least_change_taken_as_resolved": "10%"}, "Young's modulus": {"bar": "missed, with an error in a change of 20%, against a bar of 13% and 44% for predicting no change", "least_change_taken_as_resolved": "22%"}, "refractive index": {"bar": "missed, with an error in a change of 11%, against a bar of 3.5% and 22% for predicting no change", "least_change_taken_as_resolved": "13%"}, "mean bond length": {"bar": "missed, with an error in a change of 2.7% among films, against a bar of 2% and 22% for predicting no change", "least_change_taken_as_resolved": "4%"}, "mean coordination number": {"bar": "missed, with an error in a change of 13% (15% among films), against a bar of 10% and 69% for predicting no change", "least_change_taken_as_resolved": "17%"}}, "failed": {"Tauc gap, between like materials": "an error in a change of 29%, against a bar of 9% and 24% for predicting no change"}}, "density_g_per_cm3": {"mean": 4.141, "standard_error": 0.044, "cells": 6}, "youngs_modulus_gpa": null, "refractive_index": {"mean": 2.869, "standard_error": 0.029, "cells": 6}, "static_dielectric_constant": {"mean": 12.162, "standard_error": 0.905, "cells": 2}, "tauc_gap_ev": {"mean": 1.431, "standard_error": 0.047, "cells": 6}, "mean_coordination": {"mean": 3.05, "standard_error": 0.007, "cells": 6}, "mean_bond_length_angstrom": {"mean": 2.395, "standard_error": 0.002, "cells": 6}, "formation_energy_ev_per_atom": {"mean": -0.271, "standard_error": 0.002, "cells": 6}, "reuss_lower_bound_on_youngs_modulus_gpa": null, "neighbours": {"As": {"As": {"number": 2.496, "median_distance_angstrom": 2.49}, "Ga": {"number": 0.236, "median_distance_angstrom": 2.464}, "S": {"number": 0.205, "median_distance_angstrom": 2.267}, "Se": {"number": 0.143, "median_distance_angstrom": 2.411}}, "Ga": {"As": {"number": 0.484, "median_distance_angstrom": 2.464}, "S": {"number": 2.746, "median_distance_angstrom": 2.3}, "Se": {"number": 0.762, "median_distance_angstrom": 2.445}}, "S": {"As": {"number": 0.327, "median_distance_angstrom": 2.267}, "Ga": {"number": 2.136, "median_distance_angstrom": 2.3}}, "Se": {"As": {"number": 0.685, "median_distance_angstrom": 2.411}, "Ga": {"number": 1.778, "median_distance_angstrom": 2.445}}}, "spectrum": {"note": "Near and below the gap it includes the defect states that so fast a quench leaves. There one cell's transition can dominate, and so coarse a mesh can exaggerate it.", "photon_energy_ev": [0.4, 0.9, 1.4, 1.9, 2.4, 2.9, 3.4, 3.9, 4.4], "epsilon_2": [0.0, 1.328, 1.039, 2.066, 3.669, 5.62, 7.584, 9.125, 10.072]}, "each_cells_hse06_gap_between_levels_at_gamma_ev": [1.049, 0.949, 1.503, null, 0.55, null], "hse06_shift_of_the_spectrum_ev": 0.416, "each_cells_refractive_index": [2.951, 2.841, 2.836, 2.754, 2.927, 2.902], "notes_on_the_results": {"why_null": "Values of youngs_modulus_gpa and reuss_lower_bound_on_youngs_modulus_gpa that aren't known to be sound are left out.", "remarks": ["Cell 2 gave no response to a field. As VASP had left it, its electrons didn't converge along every axis, and its response is left out.", "Cell 4 gave no response to a field. As VASP had left it, its gap in r²SCAN is under 0.25 eV, which is too narrow for a finite field.", "HSE06's highest filled and lowest empty levels at Γ may be a defect's.", "HSE06's shift is how much further apart it puts the six levels on each side of the gap, on average, than r²SCAN does.", "Tauc's line is fitted to the cells' mean r²SCAN spectrum of independent electrons, raised by HSE06's shift, where α is 100,000 to 400,000 cm⁻¹.", "The cells that have a spectrum have a mean density of 4.141 g/cm³.", "The index depends on the place and the shape of its cut. With a linear ramp from 0.2 eV below the cut to 0.2 eV above it, in place of the cap, it would be 2.918."]}, "run_times": ["melt and quench on a learned NEP in LAMMPS, and an anneal on PET-MAD-S 1.6, 6 runs (100 atoms): 1,408 to 1,564 s each on 4 vCPUs (AMD EPYC).", "r²SCAN+rVV10 relaxation in our DFT code, 6 runs (100 atoms): 59 to 307 s each on 8 vCPUs (AMD EPYC, Intel Xeon).", "r²SCAN optical spectrum and HSE06 levels in our DFT code, 6 runs (100 atoms): 91 to 127 s each on 16 vCPUs (AMD EPYC)."]}